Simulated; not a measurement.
{"formula": "ZnGa8Al2", "space_group": "C2/m", "property": "electric field gradients and quadrupole couplings", "method": {"name": "r²SCAN", "program": "dft", "known_error": "In our tests on 74 crystals, 83 quadrupole couplings of various elements lay typically 10% from the measured ones, and within 25% four times in five, though small ones can be far off."}, "notes": ["The gradients are for atoms at rest. Vzz is the tensor's principal value of largest size. A coupling is the size of eQVzz/h, for the isotope's tabulated quadrupole moment Q (Stone, IAEA, INDC(NDS)-0833, 2021). A site's number counts its element's sites in the structure's order."], "caution": "Some of these results are doubtful; see the notes after them.", "values": {"sites": {"Zn": {"Vzz_1e21_V_per_m2": 1.33, "asymmetry": 0.99, "isotope": "67Zn", "quadrupole_coupling_size_MHz": 3.91, "highest_NQR_line_MHz": 1.04}, "Ga1": {"Vzz_1e21_V_per_m2": -3.57, "asymmetry": 0.61, "isotope": "69Ga", "quadrupole_coupling_size_MHz": 14.8, "highest_NQR_line_MHz": 7.82}, "Ga2": {"Vzz_1e21_V_per_m2": 3.13, "asymmetry": 0.05, "isotope": "69Ga", "quadrupole_coupling_size_MHz": 12.9, "highest_NQR_line_MHz": 6.47}, "Ga3": {"Vzz_1e21_V_per_m2": 2.73, "asymmetry": 0.42, "isotope": "69Ga", "quadrupole_coupling_size_MHz": 11.3, "highest_NQR_line_MHz": 5.81}, "Ga4": {"Vzz_1e21_V_per_m2": -5.24, "asymmetry": 1.0, "isotope": "69Ga", "quadrupole_coupling_size_MHz": 21.7, "highest_NQR_line_MHz": 12.5}, "Al": {"Vzz_1e21_V_per_m2": -0.48, "asymmetry": 0.67, "Vzz_axis": "along b", "isotope": "27Al", "quadrupole_coupling_size_MHz": 1.68, "highest_NQR_line_MHz": 0.471}}}, "structure": {"cell": {"a": 17.469, "b": 4.004, "c": 5.722, "beta": 102.93}, "sites": [["Zn", "2a", 0, 0, 0], ["Ga", "4i", 0.1195, 0, 0.7851], ["Ga", "4i", 0.1332, 0, 0.3103], ["Ga", "4i", 0.2946, 0, 0.9117], ["Ga", "4i", 0.4764, 0, 0.6943], ["Al", "4i", 0.2975, 0, 0.4014]], "relaxed_in": "r²SCAN", "starting_structure": "a calculated one from the Alexandria database"}, "ground_state": {"method": "r²SCAN", "program": "dft", "energy_above_hull_meV_per_atom": 108, "magnetic_order": "none"}, "notes_on_the_results": {"notes": ["At Al, a coarser mesh of k-points changes the gradient by 7%.", "By Löwdin's projections, Al's p orbital along the axis of Vzz holds 0.63 electrons, and the two across it 0.60 each on average. These counts move charge from anions to cations, so they compare only between sites with like neighbours, and to about 0.03 electron. In our tests an imbalance of under 0.2 electron followed the gradient poorly.", "At Zn, Ga1, Ga2, Ga3 and Ga4, a coarser mesh of k-points may change the gradient by up to a quarter, or by 0.04 × 10²¹ V/m² where it is small.", "Where the asymmetry is near 1, Vzz's sign and axis say little."]}, "run_times": {"this_property": ["r²SCAN single point with electric field gradients, 2 runs (11 atoms): 13 s (480 k-points) and 20 s (972 k-points) on 16 vCPUs (AMD EPYC).", "r²SCAN single point (11 atoms, 540 k-points): 17 s on 16 vCPUs (AMD EPYC).", "Together these used 13 vCPU-minutes."]}}